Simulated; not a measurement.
{"material": "amorphous SiO₂/largely crystalline HfO₂ with an oxide layer of 75% Sn and 25% Al", "family": "dipole layers between amorphous silica and largely crystalline hafnia", "design": {"dopant": "Sn", "codopant": "Al", "share": 25}, "added_cations_1e14_per_cm2": {"Al": 1.81, "Sn": 5.44}, "method": "Learned potentials made this structure. NEP89 quenched the two films, and PET-MAD relaxed them, and then, with every mass set to 25 u, melted the middle of the stack at 5000 K, held it at 3200 K for 4.5 ps, cooled it to 1400 K in 9 ps and then to 100 K, and relaxed it. r²SCAN at 500 eV (PAW, Γ point, dipole correction) then relaxed it for up to 12 steps, towards 0.12 eV/Å. Atoms tagged 0 stayed where the potentials put them, and those tagged 2 moved as one body. The undoped stacks' and crystalline oxides' values were calculated beforehand in the DFT code, with the same PAW files. A threshold shift is the vacuum step of a blank, which is the same stack with a layer of HfO₂, less this stack's.", "check_against_measurements": "This method missed its check: for six elements, differences between mean shifts were 0.32 V off, where 0.25 was allowed and predicting no change gives 0.44. That supports a large change's direction, and not its size. The other quantities are unchecked. Measured with Al alone, in other stacks: +40 mV for each 10¹⁴/cm² (Suarez-Segovia et al., IEEE Electron Device Letters), and +0.12 V for 0.56 nm of its oxide (Zheng et al., IEEE Transactions on Electron Devices, 2022). No measured shift was compared for Sn.", "limits": "There is no silicon channel, gate metal or fixed charge, and the layer was put at the interface by hand. The potentials have no explicit long-range electrostatics. PET-MAD's energies favour large dipoles more than r²SCAN's do, so it probably exaggerates differences between layers. The slab's free faces can set its gap. The melt's height is fixed by an assumed volume for each oxide, which the added thickness mostly repeats.", "note": "This is one small glass. Its step scatters from glass to glass by 0.6 to 1.2 V, depending on the layer, so only the mean of many is a prediction. A state's shares are as the DFT code divides it among the atoms, and another division would give other shares.", "zero_of_the_shifts": "The blank only adds HfO₂ to HfO₂, which should shift nothing, yet its vacuum step lies 0.26 ± 0.05 V from that of the stack with no layer, for an unknown cause. So the zero of these shifts is unsure by about that much, and those from the blank were mostly more negative than the measured ones.", "threshold_shift_of_all_cells_V": {"mean": 0.015, "standard_error": 0.067, "cells": 117, "mean_from_the_stack_with_no_layer": 0.282}, "r2SCAN": {"vacuum_step_hafnia_less_silica_eV": -1.629, "slab_gap_eV": 2.784, "highest_filled_state_shares": {"O": 0.96, "Si": 0.0, "Hf": 0.04, "Sn": 0.0, "Al": 0.0}, "lowest_empty_state_shares": {"O": 0.56, "Si": 0.01, "Hf": 0.06, "Sn": 0.37, "Al": 0.01}, "threshold_shift_V": -0.048, "largest_force_left_eV_per_angstrom": 0.57, "dopants": {"Al": {"effective_coordination_number": 4.43, "oxygen_bond_angstrom": 1.826, "share_of_its_oxygens_on_Si": 0.0, "share_of_its_oxygens_on_Hf": 0.78}, "Sn": {"effective_coordination_number": 5.4, "oxygen_bond_angstrom": 2.067, "share_of_its_oxygens_on_Si": 0.23, "share_of_its_oxygens_on_Hf": 0.64}}, "Si_O_Si_bridges": 45, "oxygens_on_one_Si": 6, "O_O_bonds": 0}, "structure_from_the_learned_potentials": {"cell_angstrom": [10.5, 10.5, 29.0], "elements": "O O O O Si O O Si Si Si O O Si O O O O Si Si O O O O O Si Si O Si O O O O O Si Si Si O Si Si Si Si O O O O O O Si O O O O O O O O O O Si Si Si O O Si O O Si O O O Si O O O Hf O O Hf O O O Hf O O Hf O Hf Hf O O O O Hf Hf Hf O O O Hf Hf O O O O O O O Hf Hf Hf Hf O O Hf Hf O O O O Hf O O Hf Hf O Hf O Hf O O O Hf O O O O O O Hf O O O O O O O O O O Sn O O O O Sn O Sn O O Sn O Sn O O Sn Al Al", "tags": "01001011111001110110111010011010100000000111001001101010000100000110111021211212122221222112111221122222221111111222111112112112121212122222121111111111111111111111111", "positions_angstrom": [[6.782, 2.084, 7.404], [9.624, 8.338, 10.632], [2.41, 1.189, 8.201], [6.141, 0.869, 5.164], [1.253, 5.973, 12.085], [6.708, 7.78, 6.433], [5.245, 7.647, 12.06], [10.289, 2.057, 10.729], [10.115, 5.071, 9.682], [6.691, 8.41, 11.928], [0.672, 2.319, 14.586], [4.824, 8.987, 5.285], [7.979, 6.825, 6.851], [2.453, 2.428, 12.634], [4.595, 5.912, 10.102], [0.857, 5.67, 10.539], [10.348, 5.186, 8.086], [2.333, 0.503, 9.64], [8.473, 7.501, 9.797], [9.706, 1.882, 7.806], [1.172, 1.319, 10.392], [8.07, 7.796, 12.634], [8.772, 5.904, 10.106], [5.014, 4.557, 7.601], [4.721, 2.06, 10.364], [10.426, 5.354, 6.471], [1.465, 5.712, 6.019], [1.022, 2.98, 13.152], [2.076, 9.43, 9.294], [2.702, 5.34, 8.296], [10.018, 3.509, 10.093], [10.083, 3.88, 5.914], [10.273, 2.246, 12.344], [9.359, 0.531, 8.641], [7.016, 2.098, 5.791], [4.957, 0.007, 5.892], [5.346, 5.989, 5.342], [6.513, 0.741, 8.261], [1.21, 9.049, 7.924], [5.143, 7.518, 5.952], [9.977, 2.309, 6.26], [7.064, 8.139, 10.327], [9.916, 9.649, 13.089], [1.0, 4.598, 12.977], [9.336, 6.486, 5.975], [7.905, 10.429, 8.28], [3.682, 0.804, 10.433], [2.366, 6.455, 7.169], [0.948, 1.643, 5.925], [6.437, 9.883, 12.544], [6.024, 1.368, 9.677], [7.331, 5.355, 7.04], [0.27, 7.137, 12.673], [8.602, 1.874, 5.451], [4.112, 3.389, 9.626], [1.222, 7.476, 7.715], [6.362, 3.542, 5.391], [3.753, 7.246, 6.815], [2.174, 0.802, 6.605], [4.434, 6.283, 11.705], [5.979, 4.816, 6.321], [10.334, 9.829, 8.2], [5.356, 10.391, 7.49], [4.13, 4.898, 8.917], [1.809, 9.721, 6.577], [2.834, 6.385, 12.07], [3.984, 2.303, 13.173], [3.577, 0.885, 5.785], [9.206, 0.994, 10.187], [5.155, 5.192, 12.67], [9.622, 8.258, 12.296], [8.545, 7.534, 8.17], [7.682, 5.57, 22.009], [9.404, 1.69, 20.13], [2.43, 6.689, 22.306], [2.457, 6.94, 20.126], [8.063, 6.654, 18.217], [9.432, 1.437, 22.307], [2.503, 9.511, 20.013], [7.68, 8.096, 21.817], [4.12, 3.442, 14.361], [4.18, 4.105, 23.406], [4.172, 2.848, 21.823], [5.931, 8.061, 23.769], [2.43, 1.44, 22.307], [9.284, 3.329, 16.051], [5.932, 6.687, 22.301], [4.18, 9.354, 23.404], [2.433, 5.255, 23.836], [9.276, 4.33, 19.914], [6.056, 1.583, 20.137], [0.677, 8.095, 21.82], [7.686, 8.199, 19.642], [4.097, 3.44, 19.822], [2.219, 5.717, 18.263], [5.934, 5.253, 23.829], [0.678, 2.846, 21.825], [5.948, 9.397, 19.773], [5.903, 0.463, 18.45], [5.932, 1.438, 22.306], [9.431, 2.81, 23.778], [2.428, 8.062, 23.775], [5.93, 0.002, 23.832], [2.432, 0.004, 23.833], [4.18, 0.323, 22.014], [7.68, 2.845, 21.822], [3.14, 7.593, 17.786], [6.177, 5.565, 18.47], [7.677, 2.976, 19.725], [0.489, 3.209, 19.773], [4.069, 8.359, 19.577], [9.462, 6.963, 20.251], [5.985, 6.872, 20.094], [0.68, 9.351, 23.404], [7.681, 9.35, 23.403], [9.432, 0.0, 23.834], [2.233, 4.317, 19.813], [4.387, 2.2, 18.282], [7.591, 1.661, 14.462], [9.48, 0.338, 18.269], [9.346, 9.426, 19.742], [7.681, 0.321, 22.015], [9.319, 0.539, 14.425], [2.404, 0.573, 18.474], [9.43, 8.059, 23.772], [0.728, 8.369, 19.709], [4.216, 5.065, 18.455], [7.682, 4.104, 23.402], [2.408, 1.789, 20.109], [9.43, 5.253, 23.831], [6.995, 6.495, 15.102], [0.681, 4.102, 23.409], [0.81, 9.862, 18.241], [5.93, 2.813, 23.774], [3.888, 6.553, 15.3], [0.681, 0.319, 22.014], [0.683, 5.568, 22.016], [2.43, 2.812, 23.779], [9.433, 6.686, 22.302], [4.172, 8.098, 21.82], [7.441, 4.046, 17.99], [4.18, 5.572, 22.015], [7.743, 1.563, 18.084], [0.481, 1.914, 18.196], [7.611, 9.435, 17.797], [7.815, 9.638, 14.971], [4.295, 0.92, 13.952], [2.447, 1.528, 16.597], [4.128, 10.019, 18.125], [7.112, 8.16, 16.188], [5.297, 9.058, 15.592], [4.998, 2.461, 11.916], [5.998, 4.194, 20.058], [5.757, 4.11, 16.134], [4.036, 2.751, 16.302], [0.358, 4.562, 18.058], [0.723, 3.024, 16.484], [0.503, 6.952, 18.295], [9.794, 0.414, 16.267], [5.323, 5.444, 14.618], [2.449, 4.151, 16.676], [7.426, 2.786, 16.306], [5.668, 7.355, 17.468], [5.769, 1.373, 16.31], [6.046, 0.112, 14.411], [4.261, 7.806, 16.429], [9.609, 5.821, 18.81]]}, "structure_after_r2SCAN": {"cell_angstrom": [10.5, 10.5, 29.0], "elements": "O O O O Si O O Si Si Si O O Si O O O O Si Si O O O O O Si Si O Si O O O O O Si Si Si O Si Si Si Si O O O O O O Si O O O O O O O O O O Si Si Si O O Si O O Si O O O Si O O O Hf O O Hf O O O Hf O O Hf O Hf Hf O O O O Hf Hf Hf O O O Hf Hf O O O O O O O Hf Hf Hf Hf O O Hf Hf O O O O Hf O O Hf Hf O Hf O Hf O O O Hf O O O O O O Hf O O O O O O O O O O Sn O O O O Sn O Sn O O Sn O Sn O O Sn Al Al", "tags": "01001011111001110110111010011010100000000111001001101010000100000110111021211212122221222112111221122222221111111222111112112112121212122222121111111111111111111111111", "positions_angstrom": [[6.782, 2.084, 7.404], [9.613, 8.279, 10.585], [2.41, 1.189, 8.201], [6.141, 0.869, 5.164], [1.292, 5.982, 12.029], [6.708, 7.78, 6.433], [5.335, 7.409, 12.17], [10.328, 2.034, 10.75], [10.134, 5.029, 9.671], [6.715, 8.217, 11.906], [1.187, 2.454, 14.54], [4.824, 8.987, 5.285], [7.979, 6.825, 6.851], [2.575, 2.487, 12.426], [4.614, 5.9, 10.094], [0.869, 5.677, 10.497], [10.348, 5.186, 8.086], [2.35, 0.48, 9.629], [8.473, 7.415, 9.777], [9.706, 1.882, 7.806], [1.186, 1.254, 10.405], [8.115, 7.657, 12.604], [8.771, 5.829, 10.093], [5.014, 4.557, 7.601], [4.751, 2.038, 10.347], [10.426, 5.354, 6.471], [1.465, 5.712, 6.019], [1.175, 3.019, 13.06], [2.099, 9.41, 9.277], [2.702, 5.34, 8.296], [10.084, 3.471, 10.071], [10.083, 3.88, 5.914], [10.38, 2.296, 12.352], [9.359, 0.531, 8.641], [7.016, 2.098, 5.791], [4.957, 0.007, 5.892], [5.346, 5.989, 5.342], [6.513, 0.741, 8.261], [1.21, 9.049, 7.924], [5.143, 7.518, 5.952], [9.977, 2.309, 6.26], [7.043, 7.985, 10.312], [9.877, 9.601, 12.988], [1.091, 4.628, 12.921], [9.336, 6.486, 5.975], [7.905, 10.429, 8.28], [3.709, 0.782, 10.403], [2.366, 6.455, 7.169], [0.948, 1.643, 5.925], [6.408, 9.698, 12.467], [6.053, 1.363, 9.669], [7.331, 5.355, 7.04], [0.31, 7.128, 12.642], [8.602, 1.874, 5.451], [4.139, 3.39, 9.66], [1.222, 7.476, 7.715], [6.362, 3.542, 5.391], [3.753, 7.246, 6.815], [2.174, 0.802, 6.605], [4.43, 6.152, 11.709], [5.979, 4.816, 6.321], [10.334, 9.829, 8.2], [5.356, 10.391, 7.49], [4.13, 4.898, 8.917], [1.809, 9.721, 6.577], [2.85, 6.428, 12.019], [4.008, 2.072, 13.058], [3.577, 0.885, 5.785], [9.223, 0.994, 10.195], [4.986, 4.931, 12.618], [9.635, 8.19, 12.233], [8.545, 7.534, 8.17], [7.697, 4.937, 21.873], [9.411, 1.058, 20.007], [2.445, 6.056, 22.17], [2.462, 6.326, 20.015], [8.043, 6.043, 18.108], [9.447, 0.805, 22.171], [2.542, 8.899, 19.914], [7.695, 7.463, 21.681], [4.268, 3.051, 14.375], [4.195, 3.473, 23.27], [4.187, 2.216, 21.687], [5.945, 7.429, 23.633], [2.445, 0.808, 22.171], [9.354, 2.0, 15.715], [5.947, 6.055, 22.165], [4.194, 8.722, 23.268], [2.448, 4.622, 23.7], [9.331, 3.707, 19.816], [6.122, 0.961, 20.021], [0.692, 7.463, 21.684], [7.667, 7.554, 19.533], [4.095, 2.926, 19.723], [2.226, 5.138, 18.113], [5.948, 4.621, 23.694], [0.693, 2.214, 21.689], [5.946, 8.789, 19.685], [5.911, -0.161, 18.37], [5.946, 0.805, 22.17], [9.446, 2.178, 23.642], [2.443, 7.43, 23.639], [5.945, -0.631, 23.696], [2.446, -0.629, 23.698], [4.195, -0.31, 21.878], [7.695, 2.213, 21.686], [3.069, 7.052, 17.705], [6.211, 4.94, 18.216], [7.729, 2.347, 19.585], [0.503, 2.559, 19.656], [4.099, 7.719, 19.473], [9.457, 6.329, 20.122], [5.983, 6.248, 19.94], [0.695, 8.718, 23.268], [7.696, 8.718, 23.267], [9.446, -0.632, 23.698], [2.179, 3.72, 19.645], [4.374, 1.657, 18.23], [7.341, 1.27, 14.386], [9.479, -0.341, 18.11], [9.336, 8.772, 19.575], [7.696, -0.312, 21.88], [9.102, 0.112, 14.545], [2.411, -0.057, 18.395], [9.445, 7.426, 23.636], [0.752, 7.734, 19.593], [4.213, 4.596, 18.462], [7.697, 3.471, 23.266], [2.379, 1.187, 19.992], [9.444, 4.62, 23.696], [6.933, 6.031, 14.978], [0.696, 3.47, 23.273], [0.84, 9.245, 18.184], [5.944, 2.181, 23.638], [3.778, 6.039, 15.269], [0.696, -0.313, 21.878], [0.698, 4.935, 21.88], [2.444, 2.18, 23.643], [9.447, 6.054, 22.166], [4.187, 7.465, 21.684], [7.703, 3.48, 17.788], [4.194, 4.939, 21.879], [7.726, 0.952, 17.919], [0.465, 1.269, 18.059], [7.535, 8.841, 17.681], [7.602, 9.26, 14.907], [4.133, 0.621, 13.778], [2.445, 0.957, 16.511], [4.139, 9.42, 17.999], [6.971, 7.711, 16.029], [5.142, 8.584, 15.45], [5.119, 2.289, 11.91], [6.074, 3.57, 19.781], [5.758, 3.711, 16.242], [4.017, 2.213, 16.256], [0.276, 3.911, 17.806], [0.795, 2.442, 16.423], [0.489, 6.293, 18.198], [9.823, -0.594, 16.173], [5.236, 4.983, 14.573], [2.541, 3.586, 16.701], [7.368, 2.236, 16.216], [5.611, 6.817, 17.325], [5.647, 0.858, 16.224], [5.834, -0.263, 14.313], [4.159, 7.33, 16.35], [9.579, 5.184, 18.676]]}, "run_times": ["melt and quench of 2 cells with the learned potential PET-MAD, 64 runs (167 atoms): 3,048 to 6,376 s each on 4 vCPUs (AMD EPYC, Intel Xeon).", "r²SCAN relaxation, 128 runs (167 atoms): 121 to 1,069 s each on 16 vCPUs (AMD EPYC, Intel Xeon).", "HSE06 single point, 2 runs (167 atoms): 649 to 962 s each on 16 vCPUs (Intel Xeon)."]}